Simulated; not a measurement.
{"formula": "Ni6AuZn2", "space_group": "C2/m", "property": "magnetic ground state among collinear orders", "method": {"name": "r²SCAN", "program": "dft", "known_error": "On metals of V to Ni other than oxides and halides in our tests, it told rightly whether a magnet has a net moment or is an antiferromagnet in 82 of 96, made strong magnets' net moments 14% too large on average, and gave moments to 13 of 22 that have no magnetic order. Its competing phases and elements may have used any of our builds. Put on one zero, their energies agreed within 0.13 meV per atom in nine of ten, but about one magnetic run in fifty ended in another state."}, "notes": ["The moments are spins alone, and a site's is that within a sphere whose radius is about 0.4 of its atom's shortest bond.", "A label such as Ni1 counts that element's sites, in the structure's order.", "The values with spin–orbit coupling rest on a further run, with no atom moved and the spins started along c. All the others leave it out.", "Moments that are too large can reverse the polarisation's sign, as they do in iron.", "In our tests r²SCAN made most magnetic metals' net moments too large, a few by over half. A weak moment can be several times too large, and even a large one may not be real."], "caution": "Some of these results are doubtful; see the notes after them.", "values": {"magnetic_order": "ferromagnetic", "kind_of_order_is_decided_in_this_method": false, "net_moment_μB_per_formula_unit": 2.49, "magnetisation_T": 0.27, "site_moments_μB": {"Ni1": 0.51, "Ni2": 0.29, "Ni3": 0.62}, "spin_polarisation_at_fermi_level_percent": -57, "with_spin_orbit": {"sizes_of_spin_moments_μB": {"Ni": {"from": 0.27, "to": 0.62}}, "net_spin_moment_μB_per_formula_unit": 2.41}, "without_it_on_the_same_k_points": {"sizes_of_spin_moments_μB": {"Ni": {"from": 0.27, "to": 0.62}}, "net_spin_moment_μB_per_formula_unit": 2.42}, "list_of_orders": [{"order": "parallel spins", "energy_meV_per_magnetic_atom": 0}, {"order": "spins opposed in none of the Ni1–Ni1 pairs at 2.39 Å, none of the Ni3–Ni3 pairs at 2.44 Å, none of the Ni1–Ni3 pairs at 2.54 Å and all of the Ni2–Ni2 pairs at 2.74 Å", "energy_meV_per_magnetic_atom": 0.7}, {"order": "spins opposed in none of the Ni1–Ni1 pairs at 2.39 Å, none of the Ni3–Ni3 pairs at 2.44 Å, all of the Ni1–Ni3 pairs at 2.54 Å and none of the Ni2–Ni2 pairs at 2.74 Å (0.4 μB on Ni)", "energy_meV_per_magnetic_atom": 23}, {"order": "spins opposed in all of the Ni1–Ni1 pairs at 2.39 Å, none of the Ni3–Ni3 pairs at 2.44 Å and none of the Ni1–Ni3 pairs at 2.54 Å (0.3 μB on only 2/3 of the Ni)", "energy_meV_per_magnetic_atom": 27}]}, "structure": {"cell": {"a": 7.988, "b": 3.627, "c": 7.69, "beta": 107.66}, "sites": [["Ni", "4i", 0.0057, 0, 0.3466], ["Ni", "4i", 0.3389, 0, 0.1283], ["Ni", "4i", 0.3396, 0, 0.4493], ["Au", "2a", 0, 0, 0], ["Zn", "4i", 0.3219, 0, 0.765]], "relaxed_in": "r²SCAN", "starting_structure": "a calculated one from the Alexandria database"}, "ground_state": {"method": "r²SCAN", "program": "dft", "energy_above_hull_meV_per_atom": 57}, "notes_on_the_results": {"notes": ["By their coarse meshes of k-points, the list's energies can be several meV off.", "The polarisation is averaged over about 0.1 eV, and is negative since it favours the minority spin.", "The magnetic order is undecided, since the lowest states are too close to rank with confidence. One of them has opposed spins and no net moment, and the values are for another.", "No state is clearly lower than this one, of those found from 34 collinear starts. The list's distances and energies, per magnetic atom, are from rougher runs with fewer k-points, on the structure relaxed from parallel spins. With the two compared states relaxed and with the full k-points, the best other state lies 0.2 meV per magnetic atom lower. That is so slight that parallel spins are shown by convention. The list leaves out further states, from +24 up. The atoms that count as magnetic here are 2/3 of the Ni."]}}